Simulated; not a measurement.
{"formula": "ScRhIr2B", "space_group": "P4/mmm", "property": "orbital make-up of the electronic states", "method": {"name": "r²SCAN, with Löwdin's projections of the states", "program": "our DFT code", "known_error": "In our tests on 61 crystals, our DFT code and VASP agreed within 0.05 eV on a centre and 1 point on a share nine times in ten, but another choice of orbitals often changes a share by 10 to 60% of itself, and typically moves a centre by 0.1 eV, or by 0.3 for an early metal's d and 0.7 for a metal's p."}, "notes": ["Our DFT code projects the states on free atoms' orbitals, made orthogonal by Löwdin's method, and our own script averages over energy, so counts and shares are approximate.", "A shell's centre is the mean energy of the middle 80% of its filled states, over all its element's atoms, and its marks are the means around their 10% and 90% points. Its count includes its share of the bonds, so a formally empty shell has one too.", "Energies are from the Fermi level, and states are counted down to −12 eV, or −17 for Sc 3d and B 2p. A shell may have gaps between its marks, so its centre is a mean and needn't be a level. Weight in a distant band can pull a mark far out, and the centre too.", "Densities of states are of both spins, and are converged to about 5%, except beside narrow peaks and in dips. Those at the Fermi level are averaged over about 0.1 eV, so beside a steep edge they take in its tail.", "The rest of the states lies in shells that aren't named, such as most elements' outer s, or in no orbital, as between the atoms. Most metals' empty p shells aren't projected on, so their neighbours' counts and shares take in part of that weight.", "The d shell of Sc is wide enough to take in part of the neighbours' states, so its weight in the filled states and at the Fermi level can be too high.", "These states are calculated without spin–orbit coupling, which would split Ir 5d."], "values": {"filled_shells": {"Sc 3d": {"electrons_per_atom": 1.7, "centre_eV": -2.86, "lower_mark_eV": -5.2, "upper_mark_eV": -1.1}, "Rh 4d": {"electrons_per_atom": 8.2, "centre_eV": -3.06, "lower_mark_eV": -5.8, "upper_mark_eV": -1.1}, "Ir 5d": {"electrons_per_atom": 7.9, "centre_eV": -3.32, "lower_mark_eV": -6.1, "upper_mark_eV": -1.1}, "B 2p": {"electrons_per_atom": 2.6, "centre_eV": -5.51, "lower_mark_eV": -7.8, "upper_mark_eV": -2.1}}, "states_at_the_fermi_level_per_eV_per_atom": 0.51, "mean_states_per_eV_per_atom_in_ranges_from_the_fermi_level": {"−1.5 to 0 eV": 0.64, "−0.3 to 0 eV": 0.45, "0 to 0.3 eV": 0.52, "0 to 1.5 eV": 0.29}, "shares_at_the_fermi_level_percent": {"Ir 5d": 60, "Rh 4d": 36, "Sc 3d": 1, "B 2p": 1, "the rest": 2}, "states_at_the_fermi_level_per_eV_per_atom_of_its_element": {"Sc 3d": 0.03, "Rh 4d": 0.92, "Ir 5d": 0.75, "B 2p": 0.017}}, "structure": {"cell": {"a": 4.107, "c": 4.112}, "sites": [["Sc", "1a", 0, 0, 0], ["Rh", "1c", 0.5, 0.5, 0], ["Ir", "2e", 0, 0.5, 0.5], ["B", "1d", 0.5, 0.5, 0.5]], "relaxed_in": "r²SCAN", "starting_structure": "a calculated one from the Alexandria database"}, "ground_state": {"method": "r²SCAN", "program": "our DFT code", "energy_above_hull_meV_per_atom": 51, "magnetic_order": "none"}, "notes_on_the_results": {"notes": ["Within 1.5 eV of the Fermi level the density of states, per eV and atom and averaged over about 0.1 eV, is highest (1.49) at −1.45 eV. Within 1.5 eV of the Fermi level it is lowest (0.034) at +0.70 eV."]}, "run_times": {"this_property": ["Our DFT code, r²SCAN single point with density of states (5 atoms, 9×9×9 k-mesh, 16×16×16 k-mesh for the density of states): 21 s on 4 vCPUs (AMD EPYC)."]}}